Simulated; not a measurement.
{"formula": "Ti3V2Ga3", "space_group": "Immm", "property": "orbital make-up of the electronic states", "method": {"name": "r²SCAN, with Löwdin's projections of the states", "program": "our DFT code", "known_error": "In our tests on 61 crystals, our DFT code and VASP agreed within 0.05 eV on a centre and 1 point on a share nine times in ten, but another choice of orbitals often changes a share by 10 to 60% of itself, and typically moves a centre by 0.1 eV, or by 0.3 for an early metal's d and 0.7 for a metal's p."}, "notes": ["Our DFT code projects the states on free atoms' orbitals, made orthogonal by Löwdin's method, and our own script averages over energy, so counts and shares are approximate.", "A shell's centre is the mean energy of the middle 80% of its filled states, over all its element's atoms, and its marks are the means around their 10% and 90% points. Its count includes its share of the bonds, so a formally empty shell has one too.", "Energies are from the Fermi level, and states are counted down to −17 eV. A shell may have gaps between its marks, so its centre is a mean and needn't be a level. Weight in a distant band can pull a mark far out, and the centre too.", "Densities of states are of both spins, and are converged to about 5%, except beside narrow peaks and in dips. Those at the Fermi level are averaged over about 0.1 eV, so beside a steep edge they take in its tail.", "The rest of the states lies in shells that aren't named, such as most elements' outer s, or in no orbital, as between the atoms. Most metals' empty p shells aren't projected on, so their neighbours' counts and shares take in part of that weight.", "The remaining notes are on the crystal's structure and ground state.", "r²SCAN can give a metal moments that are too large, or that the real one lacks, and can choose the wrong order."], "structure": {"cell": {"a": 3.241, "b": 4.274, "c": 17.581}, "sites": [["Ti", "2a", 0, 0, 0], ["Ti", "4j", 0.5, 0, 0.3765], ["V", "4i", 0, 0, 0.257], ["Ga", "2c", 0.5, 0.5, 0], ["Ga", "4j", 0.5, 0, 0.1405]], "relaxed_in": "r²SCAN", "starting_structure": "a calculated one from the Alexandria database"}, "values": {"filled_shells": {"Ti 3d": {"electrons_per_atom": 2.9, "centre_eV": -1.51, "lower_mark_eV": -4.5, "upper_mark_eV": -0.3}, "V 3d": {"electrons_per_atom": 3.9, "centre_eV": -1.24, "lower_mark_eV": -3.1, "upper_mark_eV": -0.3}, "Ga 4s": {"electrons_per_atom": 1.2, "centre_eV": -6.88, "lower_mark_eV": -8.7, "upper_mark_eV": -3.7}, "Ga 4p": {"electrons_per_atom": 2.5, "centre_eV": -2.76, "lower_mark_eV": -6.1, "upper_mark_eV": -0.9}}, "states_at_the_fermi_level_per_eV_per_atom": 0.51, "mean_states_per_eV_per_atom_in_ranges_from_the_fermi_level": {"−1.5 to 0 eV": 1.08, "−0.3 to 0 eV": 0.8, "0 to 0.3 eV": 0.46, "0 to 1.5 eV": 0.85}, "shares_at_the_fermi_level_percent": {"Ti 3d": 53, "V 3d": 33, "Ga 4p": 8, "Ga 4s": 1, "the rest": 5}, "states_at_the_fermi_level_per_eV_per_atom_of_its_element": {"Ti 3d": 0.72, "V 3d": 0.68, "Ga 4s": 0.008, "Ga 4p": 0.11}}, "ground_state": {"method": "r²SCAN", "program": "our DFT code", "energy_above_hull_meV_per_atom": 62, "magnetic_order": "antiferromagnetic"}, "notes_on_the_results": {"notes": ["Within 1.5 eV of the Fermi level the density of states, per eV and atom and averaged over about 0.1 eV, is highest (1.65) at −1.10 eV. It stays above half of that from −1.53 to −0.18 eV, which reaches beyond those 1.5 eV. Within 1.5 eV of the Fermi level it is lowest (0.43) at +0.10 eV.", "The remaining notes are on the crystal's structure and ground state.", "The crystal lies 62 meV per atom above another structure of this formula, one built by analogy with a form of Ti₃V₂Si₃, in space group P6_3/mcm."]}, "run_times": {"this_property": ["Our DFT code, r²SCAN single point with density of states (16 atoms, 264 k-points, 1,200-point k-mesh for the density of states, spin-polarised): 2.3 min on 16 vCPUs (AMD EPYC)."]}}